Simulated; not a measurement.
{"formula": "KCl", "space_group": "Fm-3m", "property": "Seebeck coefficient against doping and temperature", "of": {"carriers": "electrons"}, "method": {"name": "Boltzmann equation at a constant relaxation time, on HSE06's bands with spin–orbit coupling, as our own script fitted them to its levels and r²SCAN's", "program": "The DFT code and BoltzTraP2 26.3.1", "known_error": "In our only tests with gaps over 1 eV in r²SCAN, on three oxides and TiCoSb, whose gaps reach 2.2 eV, it fell short of all 14 measured coefficients, typically by a third."}, "notes": ["BoltzTraP2 interpolated the bands from 55 k-points that symmetry leaves distinct, and misses further points near the edges by about 1 meV.", "Each mass is that of one parabolic band with as many electrons and the same conductivity or Seebeck coefficient.", "While one sign of carrier conducts, the coefficient depends on how the relaxation time changes with energy, and not on its length. The second set of values has scattering in proportion to the density of states, which in doped crystals missed measurements by more, nearly always falling short, and sometimes had the wrong sign.", "The highest power factor is sought among the dopings of 10¹⁷ to 10²¹ per cm³ that give the coefficient the carriers' own sign, and leave the Fermi level within 0.5 eV of the gap.", "Doping only moves the Fermi level in the static crystal's bands, which is crude at 10²¹ per cm³. Phonon drag and polarons are left out, and whether the crystal can be so doped or so heated isn't calculated.", "The remaining notes are on the crystal's structure and ground state.", "The gap of a halide in r²SCAN+rVV10 is typically 25 to 35% too narrow, by our tests."], "caution": "Some of these results are doubtful; see the notes after them.", "values": {"net_doping_per_cm3": [1e+18, 1e+19, 1e+20, 1e+21], "seebeck_coefficient_microvolt_per_K": {"300 K": [-388, -199, -61, null], "600 K": [-478, -283, -113, null], "900 K": [-532, -335, -154, null]}, "seebeck_coefficient_with_scattering_by_density_of_states_microvolt_per_K": {"300 K": [-339, -157, -39, null], "600 K": [-430, -237, -79, null], "900 K": [-482, -286, -112, null]}, "conductivity_over_relaxation_time_1e18_per_ohm_m_s": {"300 K": [0.063, 0.63, 6.0, null], "600 K": [0.061, 0.61, 5.9, null], "900 K": [0.06, 0.6, 5.8, null]}, "fermi_level_above_the_conduction_band_bottom_eV": {"300 K": [-0.05, 0.02, 0.17, null], "600 K": [-0.16, -0.03, 0.16, null], "900 K": [-0.29, -0.1, 0.13, null]}, "conductivity_mass_in_electron_masses": {"300 K": [0.45, 0.45, 0.47, null], "600 K": [0.46, 0.46, 0.48, null], "900 K": [0.47, 0.47, 0.48, null]}, "seebeck_mass_in_electron_masses": {"300 K": [0.44, 0.44, 0.45, null], "600 K": [0.44, 0.44, 0.45, null], "900 K": [0.45, 0.45, 0.45, null]}, "highest_power_factor_over_relaxation_time_1e10_W_per_m_K2_s": {"300 K": 2.8, "600 K": 7.7, "900 K": 14}, "doping_at_that_power_factor_per_cm3": {"300 K": 3e+19, "600 K": 7e+19, "900 K": 1e+20}, "seebeck_coefficient_at_that_power_factor_microvolt_per_K": {"300 K": -130, "600 K": -132, "900 K": -136}, "gap_of_these_bands_eV": 6.56}, "structure": {"cell": {"a": 6.235}, "sites": [["K", "4a", 0, 0, 0], ["Cl", "4b", 0.5, 0.5, 0.5]], "relaxed_in": "r²SCAN+rVV10", "starting_structure": "a measured one from the Crystallography Open Database"}, "ground_state": {"method": "r²SCAN+rVV10", "program": "dft", "energy_above_hull_meV_per_atom": 0, "magnetic_order": "none"}, "notes_on_the_results": {"notes": ["The bands are r²SCAN's, corrected by a fit to HSE06's own levels at 58 k-points. Near the edges the fit misses a point that is left out of it by about 1 meV, on average.", "The bands have a gap of 6.56 eV, against a gap of 5.89 eV in r²SCAN with spin–orbit coupling.", "Within 0.3 eV of their bottom, the conduction bands have minima at Γ (one valley).", "A null Seebeck coefficient at one doping is where the Fermi level would lie over 0.5 eV beyond the gap, which wasn't calculated.", "The remaining notes are on the crystal's structure and ground state.", "Learned potentials relaxed some other structures of this formula and put them higher, and DFT didn't calculate them, so one may still be lower."]}, "run_times": {"this_property": ["r²SCAN single point, 2 runs (2 atoms): 4 s (5×5×5 k-mesh) and 5 s (9×9×9 k-mesh) on 4 vCPUs (AMD EPYC).", "r²SCAN single point with band energies, 2 runs (2 atoms, 5×5×5 k-mesh): 4 s (bands at 45 k-points) and 4 s (bands at 2 k-points) on 4 vCPUs (AMD EPYC).", "r²SCAN+SOC single point with band energies, 4 runs (2 atoms, 5×5×5 k-mesh): from 6 s (bands at 10 k-points) to 8 s (bands at 35 k-points) on 4 vCPUs (Intel Xeon), summing to 27 s.", "Gaussian-process model of a hybrid's correction to the bands, 3 runs: 1 to 2 s each on 4 vCPUs (AMD EPYC), summing to 5 s.", "HSE06+SOC single point with band energies, 2 runs (2 atoms, 5×5×5 k-mesh, light settings): 12 s (bands at 20 k-points) and 18 s (bands at 28 k-points) on 16 vCPUs (Intel Xeon).", "BoltzTraP2, band interpolation and Boltzmann transport (2 atoms, 4 bands, 55 irreducible k-points): 9 s on 4 vCPUs (AMD EPYC).", "BoltzTraP2, band interpolation and search for valleys (2 atoms, 4 bands, 55 irreducible k-points): 5 s on 4 vCPUs (AMD EPYC).", "Together these used 12 vCPU-minutes."]}}